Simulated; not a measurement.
{"formula": "NiIrF6", "space_group": "R-3", "property": "phonon spectrum", "method": {"name": "harmonic phonons by finite displacements in r²SCAN+U", "program": "The DFT code for the forces and phonopy 4.13 for the interpolation, with our own scripts for the force constants and sums", "known_error": "In our tests of r²SCAN on magnetic insulators, mostly with a U, the highest optical frequency at Γ, without any longitudinal shift, was typically 1% from the measured one and at worst 35% (17 crystals), and the entropy, which lacks the spins' part, up to 22% too low (4)."}, "notes": ["The force constants are from frozen waves at 4 distinct wavevectors, on a superlattice that is at least 9 Å across.", "The LO–TO splitting is from Born charges and ε∞ found by perturbation theory with PBEsol+U, on the crystal as relaxed in PBEsol+U, with a U of 2.5 eV on Ir and 6.2 eV on Ni, so the longitudinal modes and the highest frequency are less sure than the rest.", "The optical frequencies at Γ are without the shift of the longitudinal modes.", "On a superlattice under 10 Å across the displacements may be off by 5% or more, since it has few of the long waves on which they rest.", "The sums over the modes are given whether or not the crystal survives to each temperature, and leave out anharmonicity, thermal expansion and the spins' part.", "An instability between the calculated wavevectors could be missed, as could a weak one to a uniform strain.", "The Debye temperature is that of a Debye spectrum with the same mean frequency, and can lie far from the usual one, which rests on the sound waves.", "The dispersion's lines are in the reciprocal axes of the conventional cell, and run from Γ up to the wave that doubles the primitive cell. A point with * is interpolated, which is least sure for the lowest branches, and can make a real mode imaginary. At ζ = 0 the longitudinal modes have their shift for that direction. On a superlattice under 10 Å across, a low mode with * can be off by half or more, as one was in our test of HfVGe.", "Wavevectors q are in the reciprocal axes of the conventional cell.", "The values leave out spin–orbit coupling.", "The remaining notes are on the crystal's structure and ground state.", "r²SCAN+U can choose the wrong magnetic order, or give one to a crystal that really has none."], "caution": "The crystal's structure or ground state is in some doubt; see the notes after the results.", "values": {"has_imaginary_modes": false, "highest_frequency_cm-1": 648, "optical_frequencies_at_gamma_cm-1": [146, 146, 201, 201, 218, 221, 221, 243, 245, 256, 276, 276, 366, 373, 373, 453, 453, 558, 558, 558, 633], "highest_longitudinal_frequency_at_gamma_cm-1": 646, "frequencies_at_zone_boundary_cm-1": {"q = (0, 1/2, 1)": [69, 75, 102, 125, 136, 179, 185, 198, 199, 229, 236, 256, 261, 271, 283, 366, 375, 387, 442, 551, 559, 566, 577, 618], "q = (0, 0, 3/2)": [94, 94, 109, 109, 125, 158, 184, 184, 215, 216, 216, 253, 323, 323, 331, 337, 337, 345, 465, 465, 546, 546, 623, 648], "q = (1/2, 0, 1/2)": [95, 99, 113, 117, 120, 131, 156, 196, 201, 230, 234, 260, 308, 323, 325, 332, 349, 353, 459, 482, 547, 550, 629, 635]}, "dispersion_cm-1": {"(ζ, 0, 0)": {"ζ = 0": [0, 0, 0, 146, 146, 201, 208, 218, 221, 228, 243, 245, 256, 276, 276, 366, 373, 384, 453, 453, 558, 558, 633, 640], "ζ = 3/8*": [66, 68, 103, 129, 131, 153, 182, 193, 204, 224, 245, 254, 279, 300, 328, 336, 357, 373, 461, 473, 553, 558, 627, 631], "ζ = 3/4*": [54, 94, 112, 123, 128, 157, 179, 200, 206, 211, 238, 255, 276, 317, 331, 337, 343, 375, 467, 473, 547, 562, 623, 629], "ζ = 9/8*": [64, 69, 106, 124, 131, 174, 187, 193, 207, 218, 226, 255, 295, 296, 325, 339, 361, 363, 456, 476, 549, 554, 624, 640], "ζ = 3/2": [69, 75, 102, 125, 136, 179, 185, 198, 199, 229, 236, 256, 261, 271, 283, 366, 375, 387, 442, 551, 559, 566, 577, 618]}, "(ζ, ζ, 0)": {"ζ = 0": [0, 0, 0, 146, 146, 201, 208, 218, 221, 228, 243, 245, 256, 276, 276, 366, 373, 384, 453, 453, 558, 558, 633, 640], "ζ = 1/6*": [32, 71, 78, 131, 141, 169, 192, 198, 208, 223, 247, 249, 265, 305, 314, 348, 356, 378, 460, 464, 551, 563, 630, 633], "ζ = 1/4*": [53, 99, 108, 123, 131, 141, 177, 192, 203, 231, 247, 255, 262, 322, 329, 332, 342, 377, 465, 475, 548, 567, 623, 628], "ζ = 1/3*": [73, 94, 102, 126, 133, 147, 174, 189, 198, 237, 246, 258, 261, 302, 307, 345, 363, 376, 459, 497, 552, 570, 610, 623], "ζ = 1/2": [69, 75, 102, 125, 136, 179, 185, 198, 199, 229, 236, 256, 261, 271, 283, 366, 375, 387, 442, 551, 559, 566, 577, 618]}, "(0, 0, ζ)": {"ζ = 0": [0, 0, 0, 146, 146, 201, 201, 221, 221, 229, 243, 255, 256, 276, 276, 373, 373, 373, 453, 453, 558, 558, 633, 646], "ζ = 3/8*": [27, 27, 37, 143, 143, 201, 201, 217, 217, 218, 236, 251, 275, 283, 283, 369, 369, 371, 455, 455, 556, 556, 631, 646], "ζ = 3/4*": [53, 53, 73, 134, 134, 196, 196, 197, 214, 214, 226, 253, 297, 297, 297, 358, 358, 365, 459, 459, 552, 552, 627, 647], "ζ = 9/8*": [78, 78, 105, 121, 121, 174, 188, 188, 215, 215, 218, 253, 313, 313, 318, 346, 346, 355, 463, 463, 548, 548, 624, 648], "ζ = 3/2": [94, 94, 109, 109, 125, 158, 184, 184, 215, 216, 216, 253, 323, 323, 331, 337, 337, 345, 465, 465, 546, 546, 623, 648]}}, "density_of_states": {"bin_width_cm-1": 40, "percent_of_modes": [1, 5, 7, 10, 11, 10, 10, 7, 7, 7, 0, 6, 3, 6, 4, 8, 0]}, "mean_frequency_cm-1": 301, "mean_frequency_by_element_cm-1": {"Ni": 229, "Ir": 197, "F": 331}, "debye_temperature_of_the_mean_frequency_K": 578, "widest_gap_cm-1": 55, "branch_groups": [{"branches": 18, "range_cm-1": [0, 387], "kinetic_energy_percent": {"F": 69, "Ni": 16, "Ir": 14}}, {"branches": 6, "range_cm-1": [442, 648], "kinetic_energy_percent": {"F": 92}}], "zero_point_energy_meV_per_atom": 56.0, "vibrational_free_energy_meV_per_atom": {"50 K": 56, "100 K": 54, "200 K": 43, "298 K": 23, "600 K": -75, "1000 K": -261}, "vibrational_entropy_J_per_K_mol_atoms": {"50 K": 1.7, "100 K": 6.1, "200 K": 15.2, "298 K": 22.8, "600 K": 38.3, "1000 K": 50.6}, "isochoric_heat_capacity_J_per_K_mol_atoms": {"50 K": 3.6, "100 K": 9.5, "200 K": 17.0, "298 K": 20.4, "600 K": 23.6, "1000 K": 24.4}, "isochoric_specific_heat_at_298_K_J_per_g_K": 0.448, "mean_on_site_force_constant_N_per_m": {"Ni": 217, "Ir": 792, "F": 153}, "rms_displacement_along_one_axis_at_298_K_Å": {"Ni": 0.085, "Ir": 0.076, "F": 0.109}, "rms_displacement_along_one_axis_at_0_K_Å": {"Ni": 0.041, "Ir": 0.029, "F": 0.061}, "rms_displacement_by_axis_at_298_K_Å": {"Ni": {"c": 0.082, "perpendicular to c": 0.087}, "Ir": {"c": 0.073, "perpendicular to c": 0.078}, "F": {"c": 0.113, "perpendicular to c": 0.108}}}, "structure": {"cell": {"a": 4.957, "c": 13.666}, "sites": [["Ni", "3a", 0, 0, 0], ["Ir", "3b", 0, 0, 0.5], ["F", "18f", 0.0082, 0.3559, 0.2499]], "relaxed_in": "r²SCAN+U (U = 2.4 eV on Ni)", "starting_structure": "a calculated one, made by putting other elements into a structure from the Materials Project or the Crystallography Open Database and relaxing it with the learned potential PET-OMat"}, "ground_state": {"method": "r²SCAN+U", "program": "dft", "energy_above_hull_meV_per_atom": 0, "magnetic_order": "ferromagnetic"}, "notes_on_the_results": {"notes": ["The zone's boundary is listed only where a wave doubles the cell. The softest mode there has 60% of its kinetic energy on Ir, 24% on F and 16% on Ni.", "The forces are those of its calculated ferromagnetic order at 0 K.", "The remaining notes are on the crystal's structure and ground state.", "The crystal has moments on Ir, which has no U, and in our tests on such compounds the gap in r²SCAN+U was typically a third of HSE06's.", "The ground state leaves out spin–orbit coupling, which is strong on Ir, and can change or remove the moments, and with them the order and any gap.", "A further run with spin–orbit coupling ended with markedly other moments than the ground state's, which may or may not be the coupling's doing."]}, "run_times": {"this_property": ["r²SCAN+U single point, 43 runs (spin-polarised): from 14 s (8 atoms, 648 k-points) to 90 s (16 atoms, 324 k-points) on 16 vCPUs (AMD EPYC), summing to 45 min.", "PBEsol+U single point, 5 runs (8 atoms, spin-polarised): from 5 s (98 k-points) to 12 s (432 k-points) on 4 vCPUs (AMD EPYC), summing to 35 s.", "PBEsol+U search for the lowest filling of the orbitals, 2 runs (8 atoms, 3×3×3 k-mesh, spin-polarised, light settings): 4 to 19 s each on 4 vCPUs (AMD EPYC).", "PBEsol+U relaxation (8 atoms, 98 k-points, spin-polarised, 6 steps): 11 s on 4 vCPUs (AMD EPYC).", "PBEsol+U single point with band energies, 3 runs (8 atoms, 432 k-points, spin-polarised): from 13 s (bands at 15 k-points) to 18 s (bands at 114 k-points) on 4 vCPUs (AMD EPYC), summing to 45 s.", "PBEsol+U DFPT permittivity and Born charges with their ground state (8 atoms, 245 k-points, further k-points of its own for the field's response, spin-polarised): 26 s on 16 vCPUs (AMD EPYC).", "phonopy, phonon spectrum and thermal properties from given force constants (8 atoms): 3 s on 4 vCPUs (AMD EPYC).", "phonopy, phonon density of states from given force constants (8 atoms): 2 s on 4 vCPUs (AMD EPYC).", "phonopy, phonon dispersion from given force constants (8 atoms): 1 s on 4 vCPUs (AMD EPYC).", "Together these used 12 vCPU-hours."]}}